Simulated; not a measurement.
{"formula": "Lu2W3O12", "space_group": "Pbcn", "property": "Bader charges", "method": {"name": "r²SCAN, with Bader's analysis of the density", "program": "our DFT code", "known_error": "In our tests on over 100 crystals, our DFT code's and VASP's mean charges of an element differed by 0.01 e in the median, and by about 0.3 e at most, in perchlorates, where our DFT code's match a calculation with all the electrons."}, "notes": ["A Bader charge is not an oxidation state: in a salt it's usually smaller, and in an alloy it also counts how the atoms share the space.", "Our own script averages the atoms' charges, and gives any maximum of the density on a bond between two like atoms of a non-metal or metalloid to those atoms.", "The values leave out spin–orbit coupling.", "The remaining notes are on the crystal's structure and ground state.", "In a wide-gap oxide of Ti, V, Nb, Ta, Mo or W, the gap in r²SCAN is typically 0 to 15% below the measured edge of absorption, by our tests.", "With spin–orbit coupling a gap in r²SCAN is usually too narrow, so it needn't be nearer the real one than the gap without."], "caution": "The crystal's structure or ground state is in some doubt; see the notes after the results.", "values": {"mean_charges_e": {"Lu": 2.33, "W": 3.0, "O": -1.14}, "mean_basin_volumes_Å3": {"Lu": 12.1, "W": 12.1, "O": 19.4}}, "structure": {"cell": {"a": 13.833, "b": 9.913, "c": 10.015}, "sites": [["Lu", "8d", 0.1181, 0.2493, 0.0328], ["W", "4c", 0, 0.9743, 0.25], ["W", "8d", 0.1435, 0.3927, 0.3839], ["O", "8d", 0.0312, 0.3206, 0.4302], ["O", "8d", 0.0616, 0.1285, 0.8672], ["O", "8d", 0.0851, 0.0783, 0.1664], ["O", "8d", 0.1396, 0.4305, 0.9112], ["O", "8d", 0.1645, 0.3607, 0.212], ["O", "8d", 0.237, 0.3201, 0.4818]], "relaxed_in": "r²SCAN", "starting_structure": "a calculated one from the Materials Project"}, "ground_state": {"method": "r²SCAN", "program": "our DFT code", "energy_above_hull_meV_per_atom": 0, "magnetic_order": "none"}, "notes_on_the_results": {"notes": ["The basins leave out 15% of the cell, where the density is under 0.001 electrons per bohr³.", "The remaining notes are on the crystal's structure and ground state.", "The ground state's band edges weren't searched for again with spin–orbit coupling, so its gap with that may be too wide."]}, "run_times": {"this_property": ["Our DFT code, r²SCAN single point with Bader charges (68 atoms, 36 k-points): 77 s on 16 vCPUs (AMD EPYC)."]}}